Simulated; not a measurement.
{"formula": "Ti3Zn2Ga2", "space_group": "Cmmm", "property": "altermagnetism and spin splitting", "method": {"name": "r²SCAN", "program": "dft", "known_error": "Its classing of a given order agreed with a second analysis for all 137 antiferromagnets in our tests, so it is as sure as the calculated order and structure."}, "notes": ["The remaining notes are on the crystal's structure and ground state.", "r²SCAN can give a metal moments that are too large, or that the real one lacks, and can choose the wrong order."], "values": {"is_altermagnet": false, "largest_spin_moment_within_a_sphere_μB": 0.75}, "structure": {"cell": {"a": 4.093, "b": 18.339, "c": 2.839}, "sites": [["Ti", "2a", 0, 0, 0], ["Ti", "4i", 0, 0.1505, 0], ["Zn", "4j", 0, 0.2844, 0.5], ["Ga", "4j", 0, 0.4241, 0.5]], "relaxed_in": "r²SCAN", "starting_structure": "a calculated one from the Alexandria database"}, "ground_state": {"method": "r²SCAN", "program": "dft", "energy_above_hull_meV_per_atom": 35, "magnetic_order": "antiferromagnetic"}, "notes_on_the_results": {"notes": ["In the calculated order, spins are parallel out to 2.84 Å, and opposed in all of the Ti1–Ti1 pairs at 4.09 Å and in all at 4.98 Å. An element's sites are numbered as they come in the structure. The real crystal's pattern can be another.", "It isn't an altermagnet, since a translation takes one spin's atoms to the other's, which makes the two spins' bands the same at every k-point. None of the orders that were searched is one."]}}